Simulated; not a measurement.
{"material": "amorphous Si₅₆C₂₆H₁₃N₅ at 2.048 g/cm³", "family": "covalent amorphous films", "design": {"base": "Si", "second": "H", "second_percent": 13, "third": "N", "third_percent": 5, "fourth": "C", "fourth_percent": 26, "packing": 84}, "nominal_atomic_percent": {"C": 26.0, "H": 13.0, "N": 5.0, "Si": 56.0}, "method": "One cell of this glass, which learned potentials quenched from the melt and DFT then relaxed. One cell's values scatter about the glass's. Springs hindered gas molecules from forming while it was hot, and where there is Si they also hinder any O from bonding to C or H. The density is an input. So fast a quench leaves far more dangling bonds than a real film has, and the composition may really crystallise or unmix. VASP then calculated the cells in r²SCAN+rVV10 at one k-point, without spin. A cell counts as relaxed if no force is over 0.15 eV/Å. A learned potential proposes how the ions follow a strain or a field, and directions in which it slides are pinned. That can leave one cell's modulus a fifth too high. The moduli are Voigt's averages, an upper bound. Neighbours are counted within 0.4 Å of the sum of their covalent radii but not across four-membered rings, and their means are over the atoms other than hydrogen. The mean bond length averages each kind of bond's median, and leaves out bonds to hydrogen. The formation energy is from the elements' crystals and molecules, whose runs had their own cutoff and k-meshes, with no correction. The electrons' responses are plain r²SCAN's. The spectrum is of independent electrons on a finer mesh, with the empty bands raised by HSE06's shift. The index is at 633 nm, from ε∞ in a finite field, with that spectrum's dispersion. A defect's absorption can pull a cell's index below √ε∞.", "check_against_measurements": {"summary": "Against measurements on deposited films, at their measured densities, this method's mean error, and its root-mean-square error in a change, were: Young's modulus 15% high and 31% (9 cases, and 4 with no value); index 31% high and 76% (10 cases, and 7 with no value); dielectric constant κ 4% low and 23% (13 cases, and 1 with no value). Over amorphous materials of all sorts, they were 1% high and 2% for 50 bond lengths, and 1% high and 13% for 53 coordination numbers. The index did no better than predicting no change. No formation energy or thermal conductivity was compared.", "properties": {"Young's modulus": {"bar": "missed, with an error in a change of 31%, against a bar of 22% and 143% for predicting no change", "least_change_taken_as_resolved": "37%"}, "dielectric constant κ": {"bar": "missed, with an error in a change of 23%, against a bar of 15% and 40% for predicting no change", "least_change_taken_as_resolved": "27%"}, "mean bond length": {"bar": "missed, with an error in a change of 2.7% among films, against a bar of 2% and 22% for predicting no change", "least_change_taken_as_resolved": "4%"}, "mean coordination number": {"bar": "missed, with an error in a change of 13% (15% among films), against a bar of 10% and 69% for predicting no change", "least_change_taken_as_resolved": "17%"}}, "failed": {"refractive index": "an error in a change of 76%, against a bar of 3.5% and 18% for predicting no change"}}, "atoms_in_the_cell": {"C": 29, "H": 15, "N": 5, "Si": 62}, "density_g_per_cm3": 2.048, "youngs_modulus_gpa": 97.203, "mean_coordination": 3.802, "mean_bond_length_angstrom": 2.025, "formation_energy_ev_per_atom": 0.176, "pressure_gpa": -3.962, "bulk_modulus_gpa": 49.695, "shear_modulus_gpa": 41.398, "hse06_gap_between_levels_at_gamma_ev": 0.36, "failures": ["It gave no response to a field. Its gap in r²SCAN is under 0.25 eV, which is too narrow for a finite field."], "structure_from_the_learned_potential": {"cubic_cell_side_angstrom": 12.081, "positions_angstrom": {"C": [[7.227, 5.799, 10.585], [7.334, 2.753, 11.96], [9.06, 5.355, 0.582], [8.624, 0.425, 10.004], [11.341, 1.327, 9.063], [9.328, 10.982, 0.559], [8.071, 4.367, 3.113], [10.712, 5.078, 3.073], [10.236, 2.702, 1.071], [7.689, 9.094, 2.951], [8.957, 8.117, 6.025], [4.506, 6.808, 3.316], [1.497, 5.982, 3.482], [5.74, 2.48, 2.663], [9.396, 8.077, 10.824], [9.448, 6.421, 8.585], [5.248, 0.439, 1.042], [0.172, 5.207, 0.605], [9.948, 2.637, 7.128], [8.251, 0.663, 2.454], [9.452, 4.962, 5.779], [5.779, 5.036, 1.128], [3.076, 6.758, 0.678], [10.119, 2.386, 4.149], [10.627, 10.603, 9.798], [11.757, 6.843, 6.38], [9.182, 3.5, 10.063], [7.366, 2.499, 5.318], [0.362, 3.972, 5.488]], "H": [[0.738, 7.689, 1.482], [5.306, 0.685, 6.211], [2.945, 9.729, 6.13], [2.838, 0.576, 11.769], [8.832, 0.08, 5.118], [4.764, 1.215, 10.515], [4.55, 0.099, 3.831], [6.151, 10.616, 4.742], [10.63, 7.349, 1.451], [5.789, 4.567, 4.458], [11.494, 9.333, 12.035], [0.783, 2.493, 0.052], [2.009, 5.712, 6.968], [2.331, 9.504, 0.236], [1.514, 3.385, 9.052]], "N": [[7.499, 4.226, 7.89], [3.399, 4.058, 2.829], [3.93, 2.931, 0.26], [3.692, 5.143, 5.539], [0.651, 2.969, 2.701]], "Si": [[6.816, 1.596, 1.405], [4.275, 3.981, 8.645], [10.006, 0.743, 1.517], [8.046, 11.497, 11.396], [0.549, 0.404, 5.557], [9.173, 5.594, 4.075], [4.667, 3.645, 1.714], [0.463, 7.474, 4.554], [11.595, 1.406, 3.522], [0.005, 3.309, 1.006], [6.368, 2.965, 8.436], [7.515, 5.46, 1.768], [10.562, 2.963, 8.91], [8.366, 5.011, 9.225], [11.233, 9.278, 8.593], [0.302, 4.599, 3.728], [3.276, 5.469, 3.857], [6.009, 9.411, 3.879], [6.665, 3.504, 3.929], [8.414, 6.809, 11.743], [8.062, 10.788, 1.982], [3.985, 4.051, 10.943], [4.473, 1.068, 2.713], [10.668, 3.457, 5.649], [10.759, 7.202, 9.789], [8.571, 1.31, 4.322], [3.347, 8.622, 0.882], [3.837, 8.632, 3.286], [0.35, 4.318, 8.997], [5.822, 7.22, 4.723], [1.426, 6.378, 1.598], [5.8, 2.089, 6.326], [9.079, 3.593, 11.95], [10.193, 9.716, 11.423], [10.66, 5.867, 1.401], [4.157, 1.254, 11.873], [3.726, 3.547, 6.341], [9.434, 11.489, 8.565], [0.435, 5.772, 10.828], [4.266, 6.378, 8.84], [4.803, 6.542, 1.5], [7.254, 7.856, 1.522], [7.83, 2.125, 10.174], [4.132, 6.681, 6.362], [8.398, 3.6, 6.556], [5.553, 8.663, 12.023], [9.874, 6.583, 6.701], [9.123, 9.347, 7.369], [2.571, 8.396, 5.581], [10.832, 0.945, 7.324], [6.159, 10.944, 0.571], [0.601, 5.285, 6.847], [0.727, 8.132, 7.223], [8.256, 7.792, 4.389], [10.806, 0.341, 10.455], [8.415, 8.014, 9.137], [9.707, 3.512, 2.738], [6.214, 7.263, 9.924], [6.242, 4.427, 11.489], [1.683, 2.535, 5.515], [2.826, 6.109, 10.965], [2.458, 2.605, 3.238]]}}, "structure_relaxed_by_dft": {"cubic_cell_side_angstrom": 12.081, "positions_angstrom": {"C": [[7.212, 5.771, 10.55], [7.334, 2.775, 11.958], [9.053, 5.387, 0.592], [8.61, 0.378, 10.079], [11.227, 1.295, 9.219], [8.961, 10.431, 0.338], [8.094, 4.385, 3.116], [10.736, 5.148, 3.095], [10.29, 2.848, 1.081], [7.631, 9.089, 2.967], [8.945, 8.065, 6.04], [4.536, 6.848, 3.337], [1.517, 6.038, 3.506], [5.779, 2.504, 2.68], [9.43, 7.937, 10.736], [9.475, 6.331, 8.541], [5.188, 0.476, 1.099], [0.175, 5.3, 0.61], [9.995, 2.604, 7.155], [8.349, 0.643, 2.306], [9.481, 4.924, 5.779], [5.805, 5.065, 1.125], [3.095, 6.773, 0.687], [10.167, 2.398, 4.123], [10.578, 10.556, 9.835], [11.771, 6.863, 6.383], [9.173, 3.496, 10.073], [7.422, 2.454, 5.291], [0.389, 3.994, 5.503]], "H": [[0.788, 7.776, 1.515], [5.386, 0.624, 6.213], [3.007, 9.762, 6.134], [2.745, 0.623, 11.912], [8.888, 0.038, 5.003], [4.661, 1.171, 10.557], [4.508, 0.156, 3.889], [6.144, 10.715, 4.698], [10.592, 7.421, 1.478], [5.835, 4.574, 4.525], [11.452, 9.219, 12.008], [0.811, 2.592, 0.046], [2.036, 5.684, 7.008], [2.311, 9.532, 0.242], [1.52, 3.345, 9.008]], "N": [[7.499, 4.184, 7.868], [3.431, 4.109, 2.833], [3.946, 2.968, 0.275], [3.7, 5.148, 5.545], [0.688, 3.052, 2.693]], "Si": [[6.833, 1.614, 1.385], [4.32, 3.936, 8.65], [10.196, 0.947, 1.35], [7.856, 11.295, 11.308], [0.597, 0.399, 5.53], [9.188, 5.603, 4.097], [4.7, 3.674, 1.726], [0.414, 7.543, 4.54], [11.652, 1.444, 3.476], [0.04, 3.424, 1.003], [6.393, 2.897, 8.431], [7.532, 5.484, 1.786], [10.565, 2.962, 8.955], [8.364, 4.969, 9.197], [11.196, 9.253, 8.601], [0.326, 4.651, 3.751], [3.293, 5.517, 3.867], [5.969, 9.462, 3.914], [6.706, 3.522, 3.952], [8.395, 6.78, 11.694], [8.037, 10.732, 1.892], [3.992, 4.066, 10.944], [4.481, 1.127, 2.768], [10.705, 3.435, 5.661], [10.794, 7.116, 9.721], [8.635, 1.293, 4.233], [3.314, 8.645, 0.895], [3.823, 8.669, 3.287], [0.364, 4.296, 9.003], [5.816, 7.277, 4.787], [1.439, 6.434, 1.617], [5.847, 2.04, 6.301], [9.087, 3.639, 11.957], [10.131, 9.527, 11.381], [10.65, 5.933, 1.417], [4.081, 1.275, 11.93], [3.752, 3.54, 6.331], [9.39, 11.451, 8.574], [0.461, 5.794, 10.812], [4.268, 6.337, 8.83], [4.835, 6.577, 1.526], [7.222, 7.873, 1.513], [7.835, 2.114, 10.191], [4.092, 6.7, 6.372], [8.439, 3.556, 6.558], [5.518, 8.695, 12.022], [9.902, 6.53, 6.697], [9.043, 9.33, 7.363], [2.587, 8.46, 5.54], [10.846, 0.912, 7.413], [6.057, 10.978, 0.635], [0.618, 5.305, 6.858], [0.725, 8.164, 7.227], [8.212, 7.762, 4.389], [10.597, 0.282, 10.569], [8.446, 7.908, 9.091], [9.748, 3.573, 2.752], [6.211, 7.243, 9.89], [6.244, 4.425, 11.493], [1.706, 2.551, 5.513], [2.842, 6.119, 10.965], [2.467, 2.676, 3.237]]}}, "run_times": ["melt and quenches on learned NEPs in LAMMPS, and an anneal on PET-MAD-S 1.6, 6 runs (109 to 112 atoms): 2,780 to 6,064 s each on 4 vCPUs (AMD EPYC, Intel Xeon).", "r²SCAN+rVV10 relaxation in VASP, 5 runs (111 to 112 atoms): 785 to 1,729 s each on 16 vCPUs (AMD EPYC, Intel Xeon).", "r²SCAN response to a field in VASP, 2 runs (111 to 112 atoms): 937 to 3,113 s each on 16 vCPUs (AMD EPYC, Intel Xeon).", "r²SCAN response to a field in VASP (again, by damped steps, as the Born charges had missed their sum rule) (111 atoms): 5,376 s on 16 vCPUs (AMD EPYC).", "r²SCAN+rVV10 force constants in VASP, 2 runs (111 to 112 atoms): 782 to 1,341 s each on 16 vCPUs (AMD EPYC, Intel Xeon).", "r²SCAN+rVV10 elastic constants in VASP, 5 runs (111 to 112 atoms): 1,649 to 2,069 s each on 16 vCPUs (AMD EPYC).", "HSE06 levels in VASP, 4 runs (111 to 112 atoms): 130 to 164 s each on 16 vCPUs (AMD EPYC).", "r²SCAN optical spectrum in VASP, 4 runs (111 to 112 atoms): 666 to 824 s each on 16 vCPUs (AMD EPYC).", "r²SCAN response to a field in VASP, with no result, 2 runs: 57 to 137 s each on 16 vCPUs (AMD EPYC, Intel Xeon)."]}